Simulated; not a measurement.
{"formula": "Ni3Pd2Ga8", "space_group": "Cmmm", "property": "electric field gradients and quadrupole couplings", "method": {"name": "r²SCAN", "program": "our DFT code", "known_error": "In our tests on 74 crystals, 83 quadrupole couplings of various elements lay typically 10% from the measured ones, and within 25% four times in five, though small ones can be far off."}, "notes": ["The gradients are for atoms at rest. Vzz is the tensor's principal value of largest size. A coupling is the size of eQVzz/h, for the isotope's tabulated quadrupole moment Q (Stone, IAEA, INDC(NDS)-0833, 2021). A site's number counts its element's sites in the structure's order."], "caution": "Some of these results are doubtful; see the notes after them.", "structure": {"cell": {"a": 7.989, "b": 12.176, "c": 4.006}, "sites": [["Ni", "2a", 0, 0, 0], ["Ni", "4h", 0.2394, 0, 0.5], ["Pd", "4i", 0, 0.2521, 0], ["Ga", "4j", 0, 0.1257, 0.5], ["Ga", "4j", 0, 0.3881, 0.5], ["Ga", "8p", 0.2434, 0.3818, 0]], "relaxed_in": "r²SCAN", "starting_structure": "a calculated one from the Alexandria database"}, "values": {"sites": {"Ni1": {"Vzz_1e21_V_per_m2": 1.34, "asymmetry": 0.54, "isotope": "61Ni", "quadrupole_coupling_size_MHz": 5.23, "highest_NQR_line_MHz": 2.74}, "Ni2": {"Vzz_1e21_V_per_m2": null}, "Pd": {"Vzz_1e21_V_per_m2": null}, "Ga1": {"Vzz_1e21_V_per_m2": 3.63, "asymmetry": 0.28, "Vzz_axis": "along a", "isotope": "69Ga", "quadrupole_coupling_size_MHz": 15.0, "highest_NQR_line_MHz": 7.6}, "Ga2": {"Vzz_1e21_V_per_m2": -3.39, "asymmetry": 0.57, "Vzz_axis": "along a", "isotope": "69Ga", "quadrupole_coupling_size_MHz": 14.0, "highest_NQR_line_MHz": 7.38}, "Ga3": {"Vzz_1e21_V_per_m2": 4.66, "asymmetry": 0.87, "Vzz_axis": "towards a neighbouring Pd", "isotope": "69Ga", "quadrupole_coupling_size_MHz": 19.3, "highest_NQR_line_MHz": 10.8}}}, "ground_state": {"method": "r²SCAN", "program": "our DFT code", "energy_above_hull_meV_per_atom": 63, "magnetic_order": "none"}, "notes_on_the_results": {"notes": ["In 10²¹ V/m², Vzz comes out as −0.06 (asymmetry 0.69) at Ni2 and +0.18 (asymmetry 0.80) at Pd. That isn't given as a value, since it changes much with the k-points.", "By Löwdin's projections, Ga1's p orbital along the axis of Vzz holds 0.68 electrons, and the two across it 0.78 each on average; Ga2's p orbital along the axis of Vzz holds 0.76 electrons, and the two across it 0.68 each on average; Ga3's p orbital along the axis of Vzz holds 0.66 electrons, and the two across it 0.76 each on average. These counts move charge from anions to cations, so they compare only between sites with like neighbours, and to about 0.03 electron. In our tests an imbalance of under 0.2 electron followed the gradient poorly.", "The gradient at Ni1 is less sure than the known error says. In our repeats of gradients over 0.3 × 10²¹ V/m² that passed our other checks, our DFT code's and VASP's sizes differed by over a quarter at 17 of 48 sites of Ni and 12 of 44 of Ir, against 4% of all others.", "At Ni1, a coarser mesh of k-points may change the gradient by up to a quarter, or by 0.04 × 10²¹ V/m² where it is small.", "Where the asymmetry is near 1, Vzz's sign and axis say little."]}, "run_times": {"this_property": ["Our DFT code, r²SCAN single point with electric field gradients, 2 runs (13 atoms): 14 s (960 k-points) and 20 s (432 k-points) on 16 vCPUs.", "Our DFT code, r²SCAN single point (13 atoms, 448 k-points): 25 s on 16 vCPUs (Intel Xeon).", "Together these used 16 vCPU-minutes."]}}